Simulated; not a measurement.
{"formula": "Na5AmO6", "space_group": "C2/m", "property": "phonon spectrum", "method": {"name": "harmonic phonons by finite displacements in r²SCAN", "program": "The DFT code for the forces and phonopy 4.13 for the interpolation, with our own scripts for the force constants and sums", "known_error": "In our tests of r²SCAN on insulators without moments, the highest optical frequency at Γ, without any longitudinal shift, was typically 1.3% from the measured one (91 crystals) and the entropy at 298 K 1.2% (62), with nine in ten within about 6 and 4%, but one soft polar mode was 30% too low."}, "notes": ["The force constants are from frozen waves at 6 distinct wavevectors, on a superlattice that is at least 11 Å across.", "The LO–TO splitting is from Born charges and ε∞ found by perturbation theory with r²SCAN.", "The optical frequencies at Γ are without the shift of the longitudinal modes.", "The sums over the modes are given whether or not the crystal survives to each temperature, and leave out anharmonicity and thermal expansion.", "An instability between the calculated wavevectors could be missed, as could a weak one to a uniform strain.", "The Debye temperature is that of a Debye spectrum with the same mean frequency, and can lie far from the usual one, which rests on the sound waves.", "The dispersion's lines are in the reciprocal axes of the conventional cell, and run from Γ up to the wave that doubles the primitive cell. A point with * is interpolated, which is least sure for the lowest branches, and can make a real mode imaginary. At ζ = 0 the longitudinal modes have their shift for that direction.", "Wavevectors q are in the reciprocal axes of the conventional cell. After ≡ comes the shortest equivalent one.", "The vibrations are calculated without spin–orbit coupling, which can shift them with such heavy atoms.", "We haven't tested the vibrations of any compound of Np, Pu, Am or Cm against measurement.", "The remaining notes are on the crystal's structure and ground state.", "Nearly all the compounds of Am from which the hull is built are copies of like elements' compounds, so a missing competing phase is likelier than usual.", "In our tests against measurement, r²SCAN bound trivalent americium too weakly, by about 0.8 eV for each Am atom, and tetravalent by 0.4. So it can make americium divalent where it really isn't.", "The gap in r²SCAN is typically 20 to 30% too narrow, by our tests."], "structure": {"cell": {"a": 5.751, "b": 9.891, "c": 5.678, "beta": 110.51}, "sites": [["Na", "2a", 0, 0, 0], ["Na", "4g", 0, 0.326, 0], ["Na", "4h", 0, 0.1671, 0.5], ["Am", "2d", 0, 0.5, 0.5], ["O", "4i", 0.2913, 0, 0.709], ["O", "8j", 0.2171, 0.3563, 0.7228]], "relaxed_in": "r²SCAN", "starting_structure": "a guess, made by putting other elements into another crystal's structure, with its cell estimated from like compounds, by learned potentials and a fit to DFT's volumes"}, "values": {"has_imaginary_modes": false, "highest_frequency_cm-1": 672, "optical_frequencies_at_gamma_cm-1": [58, 146, 159, 162, 184, 188, 211, 223, 224, 225, 233, 243, 246, 251, 266, 269, 283, 283, 346, 356, 369, 371, 379, 384, 384, 394, 406, 414, 431, 507, 515, 576, 657], "highest_longitudinal_frequency_at_gamma_cm-1": 672, "frequencies_at_zone_boundary_cm-1": {"q = (1, 0, 0) ≡ (0, 1, 0)": [52, 69, 80, 109, 133, 147, 165, 166, 201, 204, 209, 219, 228, 228, 235, 241, 261, 263, 273, 279, 285, 347, 359, 368, 378, 381, 386, 387, 392, 394, 414, 475, 517, 578, 611, 657], "q = (1/2, 1/2, 1/2)": [56, 86, 96, 122, 123, 153, 153, 176, 180, 191, 204, 211, 213, 228, 245, 249, 258, 266, 266, 284, 285, 356, 358, 364, 376, 378, 384, 385, 387, 396, 426, 502, 522, 550, 623, 661], "q = (0, 0, 1/2)": [59, 59, 70, 107, 129, 152, 178, 180, 182, 207, 213, 220, 230, 231, 240, 252, 256, 257, 275, 277, 308, 349, 354, 367, 368, 373, 376, 386, 388, 414, 420, 448, 507, 544, 647, 658], "q = (1/2, 1/2, 0)": [61, 72, 85, 114, 137, 156, 158, 181, 186, 192, 200, 211, 221, 231, 240, 256, 257, 262, 271, 290, 306, 347, 357, 366, 369, 378, 382, 386, 389, 401, 444, 485, 510, 548, 626, 658], "q = (1, 0, 1/2) ≡ (0, 1, 1/2)": [65, 91, 110, 113, 135, 152, 154, 166, 179, 195, 210, 213, 218, 228, 233, 239, 250, 252, 270, 303, 304, 353, 360, 364, 376, 378, 379, 384, 386, 406, 466, 507, 524, 542, 600, 658]}, "dispersion_cm-1": {"(ζ, 0, 0)": {"ζ = 0": [0, 0, 0, 78, 155, 159, 162, 184, 188, 212, 223, 224, 233, 233, 243, 246, 253, 266, 269, 283, 294, 346, 356, 371, 372, 379, 384, 394, 396, 406, 414, 431, 507, 561, 645, 657], "ζ = 1/2*": [58, 77, 82, 112, 138, 153, 167, 179, 180, 194, 196, 213, 226, 232, 240, 253, 257, 259, 276, 289, 304, 346, 361, 363, 368, 372, 379, 389, 394, 414, 442, 449, 535, 547, 624, 659], "ζ = 1": [52, 69, 80, 109, 133, 147, 165, 166, 201, 204, 209, 219, 228, 228, 235, 241, 261, 263, 273, 279, 285, 347, 359, 368, 378, 381, 386, 387, 392, 394, 414, 475, 517, 578, 611, 657]}, "(0, ζ, 0)": {"ζ = 0": [0, 0, 0, 58, 146, 162, 178, 184, 188, 211, 223, 224, 225, 233, 243, 251, 266, 266, 269, 283, 283, 346, 356, 369, 372, 379, 384, 394, 397, 406, 414, 431, 515, 576, 624, 657], "ζ = 1/2*": [37, 48, 57, 76, 141, 164, 175, 176, 187, 200, 219, 225, 225, 232, 243, 246, 263, 268, 272, 275, 286, 347, 358, 367, 373, 380, 386, 388, 396, 398, 413, 455, 520, 575, 618, 657], "ζ = 1": [52, 69, 80, 109, 133, 147, 165, 166, 201, 204, 209, 219, 228, 228, 235, 241, 261, 263, 273, 279, 285, 347, 359, 368, 378, 381, 386, 387, 392, 394, 414, 475, 517, 578, 611, 657]}, "(0, 0, ζ)": {"ζ = 0": [0, 0, 0, 68, 159, 162, 164, 184, 188, 211, 223, 224, 226, 233, 243, 246, 259, 266, 269, 283, 301, 346, 356, 371, 373, 379, 384, 394, 401, 406, 414, 431, 507, 540, 650, 657], "ζ = 1/4*": [38, 42, 65, 74, 145, 157, 172, 184, 188, 206, 215, 223, 229, 234, 237, 250, 258, 267, 271, 290, 293, 350, 356, 365, 369, 378, 381, 383, 398, 410, 425, 436, 507, 542, 649, 658], "ζ = 1/2": [59, 59, 70, 107, 129, 152, 178, 180, 182, 207, 213, 220, 230, 231, 240, 252, 256, 257, 275, 277, 308, 349, 354, 367, 368, 373, 376, 386, 388, 414, 420, 448, 507, 544, 647, 658]}}, "density_of_states": {"bin_width_cm-1": 40, "percent_of_modes": [0, 5, 5, 6, 10, 14, 12, 5, 5, 16, 6, 3, 1, 3, 1, 2, 3]}, "mean_frequency_cm-1": 297, "mean_frequency_by_element_cm-1": {"Na": 210, "Am": 176, "O": 390}, "debye_temperature_of_the_mean_frequency_K": 570, "widest_gap_cm-1": 37, "branch_groups": [{"branches": 21, "range_cm-1": [0, 308], "kinetic_energy_percent": {"Na": 68, "O": 20, "Am": 12}}, {"branches": 15, "range_cm-1": [345, 672], "kinetic_energy_percent": {"O": 92}}], "zero_point_energy_meV_per_atom": 55.3, "vibrational_free_energy_meV_per_atom": {"50 K": 55, "100 K": 53, "200 K": 43, "298 K": 24, "600 K": -72, "1000 K": -256}, "vibrational_entropy_J_per_K_mol_atoms": {"50 K": 1.5, "100 K": 5.4, "200 K": 14.5, "298 K": 22.1, "600 K": 37.7, "1000 K": 50.1}, "isochoric_heat_capacity_J_per_K_mol_atoms": {"50 K": 3.0, "100 K": 9.0, "200 K": 17.1, "298 K": 20.6, "600 K": 23.7, "1000 K": 24.5}, "isochoric_specific_heat_at_298_K_J_per_g_K": 0.545, "mean_on_site_force_constant_N_per_m": {"Na": 68, "Am": 834, "O": 160}, "rms_displacement_along_one_axis_at_298_K_Å": {"Na": 0.123, "Am": 0.066, "O": 0.089}, "rms_displacement_along_one_axis_at_0_K_Å": {"Na": 0.065, "Am": 0.026, "O": 0.057}, "rms_displacement_by_axis_at_298_K_Å": {"Na": {"a": 0.139, "b": 0.104, "c": 0.139}, "Am": {"a": 0.066, "b": 0.065, "c": 0.069}, "O": {"a": 0.09, "b": 0.088, "c": 0.092}}}, "ground_state": {"method": "r²SCAN", "program": "dft", "energy_above_hull_meV_per_atom": 3, "magnetic_order": "none"}, "notes_on_the_results": {"notes": ["The zone's boundary is listed only where a wave doubles the cell. The softest mode there has 73% of its kinetic energy on Na and 20% on Am. Na moves furthest."]}, "run_times": {"this_property": ["r²SCAN single point (12 atoms, 192 k-points): 20 s on 4 vCPUs (Intel Xeon).", "r²SCAN single point, 98 runs: from 12 s (12 atoms, 192 k-points) to 70 s (24 atoms, 96 k-points) on 16 vCPUs, summing to 62 min.", "r²SCAN DFPT permittivity and Born charges with their ground state (12 atoms, 180 k-points, 6×6×6 k-mesh for the field's response in a reduced basis, 800-point k-mesh for the sum of the electric susceptibility): 4.5 min on 16 vCPUs (Intel Xeon).", "phonopy, phonon spectrum and thermal properties from given force constants (12 atoms): 11 s on 4 vCPUs (Intel Xeon).", "phonopy, phonon density of states from given force constants (12 atoms): 5 s on 4 vCPUs (Intel Xeon).", "phonopy, phonon dispersion from given force constants (12 atoms): 1 s on 4 vCPUs (Intel Xeon).", "Together these used 18 vCPU-hours."]}}